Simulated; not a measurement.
{"formula": "PdF2", "space_group": "Pa-3", "property": "lattice thermal conductivity", "of": {"temperature_K": 300}, "method": {"name": "the phonons' Boltzmann equation with three-phonon, four-phonon and isotope scattering but none by spins, and wave-like tunnelling between branches, on forces from r²SCAN", "program": "The DFT code, phono3py 4.13 and FourPhonon 1.3, with our own scripts for the force constants", "known_error": "In our test of r²SCAN near 300 K on 44 crystals that are bonded in three dimensions, it lay typically 13% above single crystals' measured values and 50% above polycrystals', and one in ten was off by a factor of 2. None of those was a metal or a magnet, or held hydrogen."}, "notes": ["The conductivity is a mean over directions, for the perfect lattice as it is at 0 K, whether or not that survives to this temperature.", "The force constants were fitted to the forces in 62 randomly displaced supercells, with Born charges found by perturbation theory with PBEsol+U, on the crystal as relaxed in that, with a U of 3.5 eV on Pd.", "The strongest bonds set the cubic forces' share, which says little of a loosely held atom.", "The carriers' medians are weighted by the heat that each mode carries, and that of the free path needn't be the product of the other two. These medians follow whichever modes still carry the heat, so more scattering can raise them.", "Branches are counted from the lowest at each wavevector.", "The phonons' mesh has 729 wavevectors, and a listed mode's share of the heat is that of all its equivalent wavevectors together. The modes nearest Γ also stand for the longer waves that the mesh misses, so their shares, and those of the lowest frequencies, depend on the mesh.", "Tunnelling between branches is in the conductivity, and is left out of the shares of the heat and of the medians.", "The grains' walls are taken to scatter every phonon.", "The heat capacity and the diffusivity too are the vibrations' alone.", "Wavevectors q are in the reciprocal axes of the conventional cell.", "The remaining notes are on the crystal's structure and ground state.", "The measured crystal that matches it was made under high pressure, and may be only metastable at normal pressure.", "r²SCAN can choose the wrong magnetic order, or give one to a crystal that really has none."], "caution": "The crystal's structure or ground state is in some doubt; see the notes after the results.", "structure": {"cell": {"a": 5.331}, "sites": [["Pd", "4a", 0, 0, 0], ["F", "8c", 0.3432, 0.3432, 0.3432]], "relaxed_in": "r²SCAN", "starting_structure": "a measured one from the Crystallography Open Database"}, "values": {"conductivity_W_per_m_K": 11, "isotopically_pure_conductivity_W_per_m_K": 11, "conductivity_in_100_nm_grains_W_per_m_K": 7.4, "frequency_below_which_heat_is_carried_in_100_nm_grains_cm-1": {"50%": 85, "90%": 166}, "percent_of_heat_by_the_lowest_three_branches_in_100_nm_grains": 56, "lattice_thermal_diffusivity_mm2_per_s": 3.7, "isochoric_heat_capacity_MJ_per_m3_K": 2.88, "heat_carriers": {"median_free_path_nm": 29, "median_speed_km_per_s": 2.2, "median_lifetime_ps": 12, "percent_of_heat_capacity_that_carries_half_the_heat": 2.6}, "frequency_below_which_heat_is_carried_cm-1": {"50%": 75, "90%": 151}, "percent_of_heat_by_frequency_cm-1": {"0 to 20": 7, "20 to 40": 15, "40 to 60": 15, "60 to 80": 18, "80 to 100": 14, "100 to 120": 12, "120 to 140": 7, "140 to 160": 4, "160 to 180": 4, "over 180": 5}, "percent_of_heat_by_branch": {"1": 27, "2": 18, "3": 21, "4": 6, "5": 4, "6": 4, "7 to 36": 21}, "modes_that_carry_the_most_heat": [{"branch": 3, "at": "q = (1/9, 0, 0)", "equivalent_wavevectors": 6, "frequency_cm-1": 34, "speed_km_per_s": 4.8, "lifetime_ps": 61, "percent_of_heat": 5.7}, {"branch": 1, "at": "q = (1/9, 1/9, 0)", "equivalent_wavevectors": 12, "frequency_cm-1": 20, "speed_km_per_s": 2.0, "lifetime_ps": 140, "percent_of_heat": 3.8}, {"branch": 3, "at": "q = (1/9, 1/9, 0)", "equivalent_wavevectors": 12, "frequency_cm-1": 50, "speed_km_per_s": 4.9, "lifetime_ps": 21, "percent_of_heat": 3.5}, {"branch": 3, "at": "q = (2/9, 1/9, 1/9)", "equivalent_wavevectors": 24, "frequency_cm-1": 84, "speed_km_per_s": 4.4, "lifetime_ps": 12, "percent_of_heat": 2.4}, {"branch": 2, "at": "q = (1/9, 1/9, 0)", "equivalent_wavevectors": 12, "frequency_cm-1": 26, "speed_km_per_s": 2.7, "lifetime_ps": 37, "percent_of_heat": 1.8}, {"branch": 2, "at": "q = (1/9, 0, 0)", "equivalent_wavevectors": 6, "frequency_cm-1": 18, "speed_km_per_s": 2.6, "lifetime_ps": 63, "percent_of_heat": 1.8}, {"branch": 1, "at": "q = (2/9, 1/9, 1/9)", "equivalent_wavevectors": 24, "frequency_cm-1": 38, "speed_km_per_s": 2.4, "lifetime_ps": 27, "percent_of_heat": 1.6}, {"branch": 1, "at": "q = (1/9, 0, 0)", "equivalent_wavevectors": 6, "frequency_cm-1": 18, "speed_km_per_s": 2.6, "lifetime_ps": 61, "percent_of_heat": 1.6}], "heat_capacity_weighted_anharmonic_linewidth_percent_of_frequency": 1.2, "cubic_forces_at_classical_thermal_displacements_percent_of_harmonic": 23, "four_phonon_percent_of_heat_carrying_phonons_scattering": 11, "tunnelling_percent_of_conductivity": 2}, "ground_state": {"method": "r²SCAN", "program": "dft", "energy_above_hull_meV_per_atom": 0, "magnetic_order": "antiferromagnetic"}, "notes_on_the_results": {"notes": ["The forces are those of the antiferromagnetic state that was calculated, at 0 K. Its spins then have less symmetry than the crystal, so the fit averages the force constants over their domains, and misses the harmonic forces by 0.6%. Heat that the spins carry is left out, and so is their scattering of phonons. That scattering would lower the lattice's part, above all where the spins are disordered. In our test at 300 K, MnF₂, MnO and MnTe, and NiO and Fe₂O₃ with a U, came out at 0.7 to 1.4 times their measured conductivities, but Cr₂O₃ at 3.4 times.", "The conductivity would be 13% higher without four-phonon scattering, and 2% lower in the relaxation-time approximation.", "Our own correction for the longest sound waves, which phono3py's mesh samples poorly, gives 8% of the conductivity.", "Tunnelling isn't calculated again for the mean values without four-phonon scattering, with one isotope of each element and in grains, but is held at 0.26 W/(m K).", "By the fitted force constants, the lowest optical mode at Γ is 110 cm⁻¹, with 74% of its kinetic energy on Pd and 26% on F; and the lowest mode of the waves that double the cell, at X, is 75 cm⁻¹, moving the atoms mostly across the wavevector, with 73% of its kinetic energy on Pd and 27% on F.", "A separate calculation of its harmonic spectrum, by frozen waves, found no imaginary mode at its own wavevectors.", "The remaining notes are on the crystal's structure and ground state.", "In its magnetic order, a distortion strains the crystal by up to 1.8% and shifts atoms by up to 0.03 Å, which is averaged out in the structure that is given.", "Without a U, the gap in r²SCAN of a compound with moments on an open d shell can be several times too narrow."]}, "run_times": {"this_property": ["Drawing of randomly displaced supercells: 1 s on 4 vCPUs (Intel Xeon).", "r²SCAN single point, 66 runs (spin-polarised): from 13 s (36 atoms, 9 k-points) to 61 s (60 atoms, 9 k-points) on 16 vCPUs, summing to 29 min.", "PBEsol+U single point, 2 runs (12 atoms, spin-polarised): 11 s (54 k-points) and 30 s (250 k-points) on 4 vCPUs (AMD EPYC).", "PBEsol+U relaxation (12 atoms, 54 k-points, spin-polarised, 5 steps): 15 s on 4 vCPUs (AMD EPYC).", "PBEsol+U single point with band energies, 3 runs (12 atoms, 250 k-points, spin-polarised): from 11 s (bands at 23 k-points) to 17 s (bands at 130 k-points) on 16 vCPUs (AMD EPYC), summing to 39 s.", "PBEsol+U single point with band energies (12 atoms, 250 k-points, bands at 11 k-points, spin-polarised): 27 s on 4 vCPUs (AMD EPYC).", "PBEsol+U DFPT permittivity and Born charges with their ground state (12 atoms, 96 k-points, 384-point k-mesh for the field's response in a reduced basis, spin-polarised): 2.0 min on 16 vCPUs (AMD EPYC).", "phono3py and FourPhonon, phonon Boltzmann transport with three-phonon scattering and randomly sampled four-phonon processes, after a fit of force constants to given forces (12 atoms, 729 three-phonon q-points): 89 s on 16 vCPUs (AMD EPYC).", "Together these used 8.8 vCPU-hours."]}}